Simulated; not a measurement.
{"formula": "LaAu4Si2", "space_group": "Cmmm", "property": "Mössbauer parameters", "of": {"nucleus": "197Au"}, "method": {"name": "r²SCAN", "program": "dft", "known_error": "Those of linear gold(I) were 11 to 38% too small, and those of square-planar gold(III) up to 1.9 mm/s off, most of all where the measured one is near zero."}, "notes": ["Spin–orbit coupling is left out, which can move the gradients at and beside Au. In our tests it moved some heavy elements' by next to nothing, and Bi's in Bi₂Se₃ by over half.", "Where the asymmetry is near 1, the signs and Vzz's axis say little."], "structure": {"cell": {"a": 4.422, "b": 13.626, "c": 4.437}, "sites": [["La", "2a", 0, 0, 0], ["Au", "4i", 0, 0.3246, 0], ["Au", "4j", 0, 0.1753, 0.5], ["Si", "4j", 0, 0.4111, 0.5]], "relaxed_in": "r²SCAN", "starting_structure": "a calculated one from the Alexandria database"}, "values": {"sites": {"Au1": {"isomer_shift_mm_per_s": null, "quadrupole_splitting_mm_per_s": 1.0, "Vzz_1e21_V_per_m2": 9.38, "asymmetry": 0.17, "Vzz_axis": "along a"}, "Au2": {"isomer_shift_mm_per_s": null, "quadrupole_splitting_mm_per_s": -0.89, "Vzz_1e21_V_per_m2": -7.39, "asymmetry": 0.95, "Vzz_axis": "along a"}}}, "ground_state": {"method": "r²SCAN", "program": "dft", "energy_above_hull_meV_per_atom": 0, "magnetic_order": "none"}, "notes_on_the_results": {"notes": ["The parameters are for atoms at rest. Velocities are for the γ ray of 77.3 keV. The splitting has the sign of eQVzz, for the ground level's tabulated quadrupole moment Q of +547 mb (Stone, IAEA, INDC(NDS)-0833, 2021). A site's number counts its element's sites in the structure's order.", "At Au1 the isomer shift comes out as +2.13 mm/s.", "At Au2 the isomer shift comes out as +2.07 mm/s.", "By Löwdin's projections in the DFT code, Au1's d orbitals hold 9.65 electrons, and dxy + dx²−y² − (dxz + dyz)/2 − dz² is −0.08, with z along the axis of Vzz; Au2's d orbitals hold 9.64 electrons, and dxy + dx²−y² − (dxz + dyz)/2 − dz² is +0.06, with z along the axis of Vzz. These counts move charge from anions to cations, so they compare only between sites with like neighbours, and to about 0.03 electron. A positive imbalance makes Vzz more positive, but uneven p orbitals, which aren't counted, often outweigh it.", "The isomer shift is against a source in Pt, from the density at the nucleus by a straight line that is fitted to the measured shifts of 12 sites. It misses those by nearly a fifth of their range, so the shift isn't given as a value."]}, "run_times": {"this_property": ["r²SCAN single point with electric field gradients (7 atoms, 3,300 k-points): 80 s on 4 vCPUs (Intel Xeon).", "r²SCAN single point with electric field gradients on a coarser k-mesh as a check (7 atoms, 1,350 k-points): 55 s on 4 vCPUs (Intel Xeon).", "r²SCAN single point (7 atoms, 672 k-points): 27 s on 4 vCPUs (AMD EPYC).", "Together these used 11 vCPU-minutes."]}}